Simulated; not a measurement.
{"formula": "Li4P4O8N4H4·4H2O", "space_group": "P-1", "property": "elastic stiffness", "method": {"name": "r²SCAN, from the stresses under strains of about 1% with the atoms relaxed, at 0 K", "program": "dft", "known_error": "In our tests of r²SCAN on semiconductors and insulators without moments, the bulk modulus was typically 6% from the measured one (167 crystals), and the shear modulus 4%, mostly too high (57)."}, "notes": ["The constants are the independent ones, in Voigt's notation, with x along a and y in the plane of a and b.", "The first three moduli are a polycrystal's, as Hill's means of Reuss's and Voigt's bounds, and they give the sound speeds and the Debye temperature. The hydrostatic bulk modulus is a single crystal's, in the limit of zero pressure. The minimum conductivity is Cahill's estimate of what vibrations alone would carry in the same solid fully disordered, at high temperature, and isn't the crystal's.", "An elastically stable crystal can still have unstable vibrations.", "The remaining notes are on the crystal's structure and ground state.", "The gap in r²SCAN is typically 20 to 30% too narrow, by our tests."], "values": {"bulk_modulus_GPa": 35.9, "shear_modulus_GPa": 21.2, "young_modulus_GPa": 53.2, "poisson_ratio": 0.25, "elastically_stable": true, "elastic_constants_GPa": {"C11": 60.4, "C12": 21.4, "C13": 20.5, "C22": 85.6, "C23": 22.4, "C33": 58.3, "C44": 17.7, "C55": 17.6, "C66": 30.1, "C14": -1.7, "C15": 6.2, "C16": 2.5, "C24": -6.8, "C25": -1.6, "C26": 8.8, "C34": -4.1, "C35": 2.3, "C36": -1.4, "C45": -2.6, "C46": -0.7, "C56": 2.4}, "density_g_per_cm3": 1.99, "hydrostatic_bulk_modulus_GPa": 34.8, "bulk_modulus_bounds_GPa": [34.8, 37.0], "shear_modulus_bounds_GPa": [20.0, 22.4], "universal_anisotropy_index": 0.67, "bulk_over_shear_modulus": 1.69, "young_moduli_along_x_y_z_GPa": [48.7, 68.1, 47.6], "linear_compressibilities_along_x_y_z_per_TPa": [11.0, 6.55, 11.2], "longitudinal_sound_speed_km_per_s": 5.68, "transverse_sound_speed_km_per_s": 3.26, "mean_sound_speed_km_per_s": 3.63, "debye_temperature_K": 509, "minimum_lattice_thermal_conductivity_W_per_m_K": 1.5}, "structure": {"cell": {"a": 4.86, "b": 8.482, "c": 8.788, "alpha": 101.76, "beta": 102.57, "gamma": 94.29}, "sites": [["Li", "2i", 0.1332, 0.1385, 0.501], ["Li", "2i", 0.1904, 0.4307, 0.0739], ["P", "2i", 0.3957, 0.7732, 0.0052], ["P", "2i", 0.4771, 0.9254, 0.7275], ["O", "2i", 0.1357, 0.334, 0.6641], ["O", "2i", 0.2108, 0.6174, 0.9874], ["O", "2i", 0.2469, 0.9707, 0.6056], ["O", "2i", 0.2886, 0.2317, 0.9572], ["O", "2i", 0.3334, 0.4894, 0.3058], ["O", "2i", 0.3161, 0.1795, 0.3363], ["N", "2i", 0.2979, 0.8329, 0.8335], ["N", "2i", 0.3188, 0.9112, 0.1499], ["H", "2i", 0.0268, 0.6047, 0.3354], ["H", "2i", 0.0832, 0.8253, 0.7908], ["H", "2i", 0.1076, 0.9045, 0.1467], ["H", "2i", 0.1773, 0.3035, 0.7676], ["H", "2i", 0.351, 0.384, 0.3354], ["H", "2i", 0.4744, 0.4531, 0.6682]], "relaxed_in": "r²SCAN", "starting_structure": "a calculated one from the Materials Project"}, "ground_state": {"method": "r²SCAN", "program": "dft", "energy_above_hull_meV_per_atom": 64, "magnetic_order": "none"}, "run_times": {"this_property": ["r²SCAN relaxation in a fixed cell for the elastic constants, 13 runs (36 atoms, 60 k-points): from 18 s (4 steps) to 38 s (6 steps) on 16 vCPUs (AMD EPYC), summing to 5.9 min."]}}